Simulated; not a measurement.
{"formula": "PdAu3", "space_group": "Pmmn", "property": "plasma frequency and Fermi velocity", "method": {"name": "r²SCAN", "program": "The DFT code and BoltzTraP2 26.3.1", "known_error": "In our tests on 28 metals, its plasma frequencies missed the measured ones by 13% in the median and were mostly too high, most of all in the magnets Fe and FeSn, at 1.7 and 2.6 times the measured."}, "notes": ["BoltzTraP2 interpolated the bands from 1700 irreducible k-points. The sums over the Fermi surface are at 300 K, without spin–orbit coupling. The plasma frequency is Drude's, unscreened. All electrons are taken to have one mean free path λ, which isn't calculated. Correlations that make electrons heavier are left out."], "structure": {"origin_choice": 2, "cell": {"a": 4.781, "b": 5.727, "c": 4.926}, "sites": [["Pd", "2a", 0.25, 0.25, 0.1693], ["Au", "2b", 0.25, 0.75, 0.1648], ["Au", "4e", 0.25, 0.5003, 0.6696]], "relaxed_in": "r²SCAN", "starting_structure": "a calculated one from the Open Quantum Materials Database"}, "values": {"plasma_frequency_eV": 6.54, "rms_fermi_velocity_1e5_m_per_s": 9.86, "resistivity_times_mean_free_path_1e-16_ohm_m2": 11.6, "lowest_plasma_frequency_eV": 6.32, "highest_plasma_frequency_eV": 6.81, "resistivity_times_mean_free_path_along_best_axis_1e-16_ohm_m2": 11.0, "resistivity_times_mean_free_path_along_worst_axis_1e-16_ohm_m2": 12.1}, "ground_state": {"method": "r²SCAN", "program": "dft", "energy_above_hull_meV_per_atom": 13, "magnetic_order": "none"}, "notes_on_the_results": {"notes": ["The plasma frequency is 6.81 eV along b, 6.49 along c and 6.32 along a, with a root mean square of 6.54. On their own k-mesh, these sums have 0.28 states per eV and atom at the Fermi level.", "The resistivity times λ is 11.0 × 10⁻¹⁶ Ω m² along b, 11.9 along c and 12.1 along a, with a harmonic mean of 11.6.", "The remaining notes are on the crystal's structure and ground state.", "The crystal lies 13 meV per atom above another structure of this formula, one built by analogy with a form of PdCu₃, in space group P4/mmm."]}, "run_times": {"this_property": ["r²SCAN single point with band energies (8 atoms, 336 k-points, bands at 108 k-points): 51 s on 4 vCPUs (Intel Xeon).", "r²SCAN single point with band energies, 7 runs (8 atoms, 336 k-points): from 17 s (bands at 320 k-points) to 29 s (bands at 850 k-points) on 16 vCPUs (Intel Xeon), summing to 2.6 min.", "BoltzTraP2, band interpolation and Boltzmann transport, 4 runs (8 atoms, 7 bands): from 13 s (270 irreducible k-points) to 27 s (1,700 irreducible k-points) on 4 vCPUs (Intel Xeon), summing to 71 s.", "Together these used 50 vCPU-minutes."]}}